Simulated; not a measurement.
{"series": "Ions by the loss of X from WF3X, in the gas", "what_changes": "the ligand X", "about": "These values are gathered from the members' own records, and the series may have further members that aren't given here. A pair of members is compared in the methods that have both. The methods disagree on it if two put it in opposite orders, each by more than any stated margin, and it's otherwise too close to tell if one is within that margin. Signs are counted likewise. A percentage is null where the mean size is within the margin. Agreement between methods doesn't show that they're right.", "quantities": [{"quantity": "the threshold at 0 K of dissociative attachment, with the electron on what is lost, in eV", "methods_and_checks": ["A threshold is the least energy that an electron has to bring for the parts at rest, with no barrier or resonance calculated, and a negative one means that the step gives out energy. Single points in PySCF, in a triple-zeta basis with diffuse functions (quadruple zeta for CCSD(T)), on ωB97X-D3(BJ) structures, with a shared spin–orbit shift and, unless the value is vertical, zero-point energy. A member may never have been made. Each ion has the lowest form that any start reached. Other isomers weren't searched for, and may lie lower. Thresholds of attachment aren't checked against measurements."], "members": [{"member": "e⁻ + WHF3 → WF3 + H⁻ (X = H)", "note": "The doublet of WF3 lies too close to its quartet to be sure of its spin.", "ωB97M-V": 2.14, "PBE0-D3(BJ)": 2.16, "r²SCAN-D4": 2.18, "B2GP-PLYP-D3(BJ)": 2.3, "CCSD(T)": 2.11}, {"member": "e⁻ + WF4 → WF3 + F⁻ (X = F)", "note": "The doublet of WF3 lies too close to its quartet to be sure of its spin.", "ωB97M-V": 2.17, "PBE0-D3(BJ)": 1.98, "r²SCAN-D4": 2.27, "B2GP-PLYP-D3(BJ)": 2.12, "CCSD(T)": 2.11}, {"member": "e⁻ + WF3Cl → WF3 + Cl⁻ (X = Cl)", "note": "The triplet of WF3Cl lies too close to its singlet to be sure of its spin. The doublet of WF3 lies too close to its quartet to be sure of its spin.", "ωB97M-V": 0.31, "PBE0-D3(BJ)": 0.19, "r²SCAN-D4": 0.45, "B2GP-PLYP-D3(BJ)": 0.38, "CCSD(T)": 0.3}, {"member": "e⁻ + WF3(NH2) → WF3 + NH2⁻ (X = NH2, amido)", "note": "The doublet of WF3 lies too close to its quartet to be sure of its spin.", "ωB97M-V": 3.14, "PBE0-D3(BJ)": 3.01, "r²SCAN-D4": 3.17, "B2GP-PLYP-D3(BJ)": 3.19, "CCSD(T)": 3.09}, {"member": "e⁻ + WF3(OH) → WF3 + OH⁻ (X = OH, hydroxo)", "note": "The doublet of WF3 lies too close to its quartet to be sure of its spin.", "ωB97M-V": 2.92, "PBE0-D3(BJ)": 2.79, "r²SCAN-D4": 2.99, "B2GP-PLYP-D3(BJ)": 2.92, "CCSD(T)": 2.82}], "agreement": {"margin": 0.05, "all methods": {"on_each_member's_sign": {"agree": 5, "disagree": 0}, "on_each_pair's_order": {"agree": 9, "disagree": 1}}, "PBE0-D3(BJ) against ωB97M-V": {"on_each_member's_sign": {"agree": 5, "disagree": 0}, "on_each_pair's_order": {"agree": 9, "disagree": 0, "too_close_to_tell": 1}, "mean_difference": -0.11, "mean_absolute_difference_as_percent_of_the_mean_size": 5.5, "mean_absolute_difference_in_changes_between_members_as_percent_of_their_mean_size": 6.7}, "r²SCAN-D4 against ωB97M-V": {"on_each_member's_sign": {"agree": 5, "disagree": 0}, "on_each_pair's_order": {"agree": 9, "disagree": 0, "too_close_to_tell": 1}, "mean_difference": 0.076, "mean_absolute_difference_as_percent_of_the_mean_size": 3.6, "mean_absolute_difference_in_changes_between_members_as_percent_of_their_mean_size": 4.3}, "B2GP-PLYP-D3(BJ) against ωB97M-V": {"on_each_member's_sign": {"agree": 5, "disagree": 0}, "on_each_pair's_order": {"agree": 9, "disagree": 0, "too_close_to_tell": 1}, "mean_difference": 0.046, "mean_absolute_difference_as_percent_of_the_mean_size": 3.1, "mean_absolute_difference_in_changes_between_members_as_percent_of_their_mean_size": 7.6}, "CCSD(T) against ωB97M-V": {"on_each_member's_sign": {"agree": 5, "disagree": 0}, "on_each_pair's_order": {"agree": 9, "disagree": 0, "too_close_to_tell": 1}, "mean_difference": -0.05, "mean_absolute_difference_as_percent_of_the_mean_size": 2.3, "mean_absolute_difference_in_changes_between_members_as_percent_of_their_mean_size": 3.3}}}, {"quantity": "the threshold at 0 K of dissociative ionisation, in eV", "methods_and_checks": ["A threshold is the least energy that an electron has to bring for the parts at rest, with no barrier or resonance calculated, and a negative one means that the step gives out energy. Single points in PySCF, in a triple-zeta basis with diffuse functions (quadruple zeta for CCSD(T)), on ωB97X-D3(BJ) structures, with a shared spin–orbit shift and, unless the value is vertical, zero-point energy. A member may never have been made. Each ion has the lowest form that any start reached. Other isomers weren't searched for, and may lie lower. The check that follows covers only the members that are marked as within it. On 16 measured thresholds of dissociative ionisation (of halomethanes, three hydrides and three carbonyls), ωB97M-V is off by a mean of 0.25 eV (2.1%), which passes the limit of 3% that was set beforehand, as do its trends."], "members": [{"member": "e⁻ + WHF3 → WF3⁺ + H + 2 e⁻ (X = H)", "note": "The methods disagree on the spin of WF3⁺: the triplet is lower in PBE0-D3(BJ) and B2GP-PLYP-D3(BJ), by up to 0.09 eV. The relaxed WF3⁺ is taken as the singlet in every method. In ωB97M-V, WF3⁺ is a mixture of spins (⟨S²⟩ is 0.47, against 0.00 for a pure singlet), and no energy is corrected for that.", "ωB97M-V": 11.28, "PBE0-D3(BJ)": 11.27, "r²SCAN-D4": 11.13, "B2GP-PLYP-D3(BJ)": 11.23, "CCSD(T)": 11.34}, {"member": "e⁻ + WF4 → WF3⁺ + F + 2 e⁻ (X = F)", "note": "The methods disagree on the spin of WF3⁺: the triplet is lower in PBE0-D3(BJ) and B2GP-PLYP-D3(BJ), by up to 0.09 eV. The relaxed WF3⁺ is taken as the singlet in every method. In ωB97M-V, WF3⁺ is a mixture of spins (⟨S²⟩ is 0.47, against 0.00 for a pure singlet), and no energy is corrected for that.", "ωB97M-V": 13.88, "PBE0-D3(BJ)": 13.72, "r²SCAN-D4": 13.83, "B2GP-PLYP-D3(BJ)": 13.9, "CCSD(T)": 13.96}, {"member": "e⁻ + WF3Cl → WF3⁺ + Cl + 2 e⁻ (X = Cl)", "note": "The methods disagree on the spin of WF3⁺: the triplet is lower in PBE0-D3(BJ) and B2GP-PLYP-D3(BJ), by up to 0.09 eV. The relaxed WF3⁺ is taken as the singlet in every method. The triplet of WF3Cl lies too close to its singlet to be sure of its spin. Its own record has more doubts.", "ωB97M-V": 12.27, "PBE0-D3(BJ)": 12.23, "r²SCAN-D4": 12.29, "B2GP-PLYP-D3(BJ)": 12.32, "CCSD(T)": 12.33}, {"member": "e⁻ + WF3(NH2) → WF3⁺ + NH2 + 2 e⁻ (X = NH2, amido)", "note": "The methods disagree on the spin of WF3⁺: the triplet is lower in PBE0-D3(BJ) and B2GP-PLYP-D3(BJ), by up to 0.09 eV. The relaxed WF3⁺ is taken as the singlet in every method. In ωB97M-V, WF3⁺ is a mixture of spins (⟨S²⟩ is 0.47, against 0.00 for a pure singlet), and no energy is corrected for that.", "ωB97M-V": 12.18, "PBE0-D3(BJ)": 12.07, "r²SCAN-D4": 11.98, "B2GP-PLYP-D3(BJ)": 12.27, "CCSD(T)": 12.32}, {"member": "e⁻ + WF3(OH) → WF3⁺ + OH + 2 e⁻ (X = OH, hydroxo)", "note": "The methods disagree on the spin of WF3⁺: the triplet is lower in PBE0-D3(BJ) and B2GP-PLYP-D3(BJ), by up to 0.09 eV. The relaxed WF3⁺ is taken as the singlet in every method. In ωB97M-V, WF3⁺ is a mixture of spins (⟨S²⟩ is 0.47, against 0.00 for a pure singlet), and no energy is corrected for that.", "ωB97M-V": 13.0, "PBE0-D3(BJ)": 12.88, "r²SCAN-D4": 12.88, "B2GP-PLYP-D3(BJ)": 13.08, "CCSD(T)": 13.11}], "agreement": {"margin": 0.05, "all methods": {"on_each_member's_sign": {"agree": 5, "disagree": 0}, "on_each_pair's_order": {"agree": 9, "disagree": 0, "too_close_to_tell": 1}}, "PBE0-D3(BJ) against ωB97M-V": {"on_each_member's_sign": {"agree": 5, "disagree": 0}, "on_each_pair's_order": {"agree": 10, "disagree": 0}, "mean_difference": -0.088, "mean_absolute_difference_as_percent_of_the_mean_size": 0.7, "mean_absolute_difference_in_changes_between_members_as_percent_of_their_mean_size": 6.3}, "r²SCAN-D4 against ωB97M-V": {"on_each_member's_sign": {"agree": 5, "disagree": 0}, "on_each_pair's_order": {"agree": 10, "disagree": 0}, "mean_difference": -0.1, "mean_absolute_difference_as_percent_of_the_mean_size": 0.9, "mean_absolute_difference_in_changes_between_members_as_percent_of_their_mean_size": 9.0}, "B2GP-PLYP-D3(BJ) against ωB97M-V": {"on_each_member's_sign": {"agree": 5, "disagree": 0}, "on_each_pair's_order": {"agree": 9, "disagree": 0, "too_close_to_tell": 1}, "mean_difference": 0.038, "mean_absolute_difference_as_percent_of_the_mean_size": 0.5, "mean_absolute_difference_in_changes_between_members_as_percent_of_their_mean_size": 5.6}, "CCSD(T) against ωB97M-V": {"on_each_member's_sign": {"agree": 5, "disagree": 0}, "on_each_pair's_order": {"agree": 9, "disagree": 0, "too_close_to_tell": 1}, "mean_difference": 0.09, "mean_absolute_difference_as_percent_of_the_mean_size": 0.7, "mean_absolute_difference_in_changes_between_members_as_percent_of_their_mean_size": 3.5}}}, {"quantity": "the threshold at 0 K of dissociative attachment, with the electron on what remains, in eV", "methods_and_checks": ["A threshold is the least energy that an electron has to bring for the parts at rest, with no barrier or resonance calculated, and a negative one means that the step gives out energy. Single points in PySCF, in a triple-zeta basis with diffuse functions (quadruple zeta for CCSD(T)), on ωB97X-D3(BJ) structures, with a shared spin–orbit shift and, unless the value is vertical, zero-point energy. A member may never have been made. Each ion has the lowest form that any start reached. Other isomers weren't searched for, and may lie lower. Thresholds of attachment aren't checked against measurements."], "members": [{"member": "e⁻ + WHF3 → WF3⁻ + H (X = H)", "ωB97M-V": 1.65, "PBE0-D3(BJ)": 1.66, "r²SCAN-D4": 1.75, "B2GP-PLYP-D3(BJ)": 1.55, "CCSD(T)": 1.52}, {"member": "e⁻ + WF4 → WF3⁻ + F (X = F)", "ωB97M-V": 4.25, "PBE0-D3(BJ)": 4.11, "r²SCAN-D4": 4.45, "B2GP-PLYP-D3(BJ)": 4.22, "CCSD(T)": 4.14}, {"member": "e⁻ + WF3Cl → WF3⁻ + Cl (X = Cl)", "note": "The triplet of WF3Cl lies too close to its singlet to be sure of its spin.", "ωB97M-V": 2.64, "PBE0-D3(BJ)": 2.62, "r²SCAN-D4": 2.91, "B2GP-PLYP-D3(BJ)": 2.64, "CCSD(T)": 2.51}, {"member": "e⁻ + WF3(NH2) → WF3⁻ + NH2 (X = NH2, amido)", "ωB97M-V": 2.55, "PBE0-D3(BJ)": 2.46, "r²SCAN-D4": 2.59, "B2GP-PLYP-D3(BJ)": 2.59, "CCSD(T)": 2.51}, {"member": "e⁻ + WF3(OH) → WF3⁻ + OH (X = OH, hydroxo)", "ωB97M-V": 3.37, "PBE0-D3(BJ)": 3.27, "r²SCAN-D4": 3.49, "B2GP-PLYP-D3(BJ)": 3.4, "CCSD(T)": 3.29}], "agreement": {"margin": 0.05, "all methods": {"on_each_member's_sign": {"agree": 5, "disagree": 0}, "on_each_pair's_order": {"agree": 9, "disagree": 0, "too_close_to_tell": 1}}, "PBE0-D3(BJ) against ωB97M-V": {"on_each_member's_sign": {"agree": 5, "disagree": 0}, "on_each_pair's_order": {"agree": 10, "disagree": 0}, "mean_difference": -0.068, "mean_absolute_difference_as_percent_of_the_mean_size": 2.5, "mean_absolute_difference_in_changes_between_members_as_percent_of_their_mean_size": 6.3}, "r²SCAN-D4 against ωB97M-V": {"on_each_member's_sign": {"agree": 5, "disagree": 0}, "on_each_pair's_order": {"agree": 10, "disagree": 0}, "mean_difference": 0.146, "mean_absolute_difference_as_percent_of_the_mean_size": 5.0, "mean_absolute_difference_in_changes_between_members_as_percent_of_their_mean_size": 9.3}, "B2GP-PLYP-D3(BJ) against ωB97M-V": {"on_each_member's_sign": {"agree": 5, "disagree": 0}, "on_each_pair's_order": {"agree": 9, "disagree": 0, "too_close_to_tell": 1}, "mean_difference": -0.012, "mean_absolute_difference_as_percent_of_the_mean_size": 1.4, "mean_absolute_difference_in_changes_between_members_as_percent_of_their_mean_size": 5.6}, "CCSD(T) against ωB97M-V": {"on_each_member's_sign": {"agree": 5, "disagree": 0}, "on_each_pair's_order": {"agree": 9, "disagree": 0, "too_close_to_tell": 1}, "mean_difference": -0.098, "mean_absolute_difference_as_percent_of_the_mean_size": 3.4, "mean_absolute_difference_in_changes_between_members_as_percent_of_their_mean_size": 3.8}}}]}